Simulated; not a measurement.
{"material": "amorphous Si₁O₁.₇₁N₀.₁₉ on GaN", "family": "amorphous insulators on GaN and silicon carbide", "design": {"channel": "GaN", "host": "Si", "guest": "Si", "share": 0.1, "nitrogen": 0.1}, "what": "one periodic stack of amorphous Si₁O₁.₇₁N₀.₁₉ and GaN(0001), with two interfaces", "formula": "Ga120H18N130O80Si43", "method": "Quenched from the melt with the learned potential PET-MAD, and partly relaxed in r²SCAN with the channel's inner planes held. The barriers use this stack's line-up, HSE06 edges for the channel, and dielectric-dependent PBE0 edges for the vibrating glass. The channel is two mirrored halves, whose backs are capped with hydrogen and face each other across a gap.", "check_against_measurements": {"summary": "Barriers for holes were compared with 18 photoemission values from three groups, mostly of simple oxides on GaN. A change of insulator within one group's values was 0.63 eV off, against 1.03 eV for predicting no change, but among the metal oxides alone it was hardly better than predicting no change. Barriers for electrons failed the same check (1.6 eV off, no better than no change), and oxynitrides, the interface's own dipole and the other properties are unchecked.", "properties": {"barrier for holes": {"bar": "missed, with an error in a change of 0.63 eV, where 0.5 was allowed and predicting no change gives 1.03", "least_change_taken_as_resolved": "0.65 eV"}}, "failed": {"barrier for electrons": "an error in a change of 1.63 eV, against a bar of 0.50 and 1.60 for predicting no change"}}, "known_limit": "Against 12 measured cases on GaN and SiC, ten of this method's conduction edges were within about 0.8 eV, as often high as low. MgO's was about 3 eV too low, and that of an oxide of Al and Ti 1.5 eV too high. So a change in the barrier for electrons between insulators was no better than predicting none.", "caveats": ["By our own rule, a cell is partly crystallised if its cations' strongest Bragg peak is over half a perfect crystal's. Glassy ones have 0.15 to 0.4 of it, and some lie between.", "The hybrid's gaps of these glasses can miss those of real films by about 2 eV either way. Silica's is 9.9 eV against a measured 8.9 (Afanas'ev and Stesmans, 2000), and MgO's barriers on GaN are 2.3 eV for holes and 0.1 for electrons, against a measured 1.2 and 2.8 (Supardan and colleagues, 2019)."], "against_photoemission": "This very pair wasn't compared. In the check's SiO₂ on GaN, the barrier for holes is within 0.1 eV of the median of 2 series of measurements (whose values span 1.2 eV). Nitrogen moves the valence edge, and this design may miss by another amount.", "quench_ps": 13.8, "partly_crystallised": false, "strongest_bragg_peak_of_the_cations": 0.243, "barriers_ev": {"electrons": 3.244, "holes": 2.149}, "r2scan_gap_at_one_k_point_ev": 1.838, "largest_force_left_ev_angstrom": 0.135, "structure_from_learned_potential": {"lattice_angstrom": [[9.567, 5.524, 0.0], [-9.567, 5.524, 0.0], [0.0, 0.0, 48.023]], "sites_fractional": [["Ga", 0.01, 0.4992, 0.584], ["Ga", 0.173, 0.8372, 0.5845], ["Ga", 0.9958, 0.9983, 0.5836], ["Ga", 0.1621, 0.3429, 0.5811], ["Ga", 0.3411, 0.6744, 0.584], ["Ga", 0.3382, 0.1731, 0.5848], ["Ga", 0.5082, 0.5161, 0.585], ["Ga", 0.6548, 0.8085, 0.5856], ["Ga", 0.5033, 0.9999, 0.5841], ["Ga", 0.6727, 0.3394, 0.5843], ["Ga", 0.8509, 0.6628, 0.5832], ["Ga", 0.8332, 0.1635, 0.5847], ["N", 0.1673, 0.6707, 0.5697], ["N", 0.3384, 0.0039, 0.5718], ["N", 0.1678, 0.1721, 0.5729], ["N", 0.332, 0.5019, 0.5703], ["N", 0.5059, 0.8389, 0.5706], ["N", 0.5022, 0.3423, 0.5718], ["N", 0.6856, 0.6646, 0.5693], ["N", 0.8235, 0.9896, 0.5725], ["N", 0.6671, 0.1664, 0.5716], ["N", 0.8406, 0.4937, 0.5697], ["N", 0.0076, 0.8378, 0.5705], ["N", 0.9935, 0.3265, 0.5687], ["Ga", 0.166, 0.6671, 0.53], ["Ga", 0.3337, 0.9997, 0.5305], ["Ga", 0.1671, 0.1672, 0.5306], ["Ga", 0.3337, 0.5007, 0.5299], ["Ga", 0.501, 0.8344, 0.5301], ["Ga", 0.5007, 0.3354, 0.5309], ["Ga", 0.6694, 0.6667, 0.5298], ["Ga", 0.8309, 0.998, 0.5312], ["Ga", 0.667, 0.1667, 0.5306], ["Ga", 0.8342, 0.499, 0.5298], ["Ga", 0.0007, 0.8332, 0.5301], ["Ga", 0.9985, 0.3328, 0.5291], ["N", 0.0, 0.5, 0.5168], ["N", 0.1667, 0.8333, 0.5168], ["N", 0.0, 0.0, 0.5168], ["N", 0.1667, 0.3333, 0.5168], ["N", 0.3333, 0.6667, 0.5168], ["N", 0.3333, 0.1667, 0.5168], ["N", 0.5, 0.5, 0.5168], ["N", 0.6667, 0.8333, 0.5168], ["N", 0.5, 0.0, 0.5168], ["N", 0.6667, 0.3333, 0.5168], ["N", 0.8333, 0.6667, 0.5168], ["N", 0.8333, 0.1667, 0.5168], ["Ga", 0.0, 0.5, 0.4761], ["Ga", 0.1667, 0.8333, 0.4761], ["Ga", 0.0, 0.0, 0.4761], ["Ga", 0.1667, 0.3333, 0.4761], ["Ga", 0.3333, 0.6667, 0.4761], ["Ga", 0.3333, 0.1667, 0.4761], ["Ga", 0.5, 0.5, 0.4761], ["Ga", 0.6667, 0.8333, 0.4761], ["Ga", 0.5, 0.0, 0.4761], ["Ga", 0.6667, 0.3333, 0.4761], ["Ga", 0.8333, 0.6667, 0.4761], ["Ga", 0.8333, 0.1667, 0.4761], ["N", 0.1667, 0.6667, 0.4628], ["N", 0.3333, 1.0, 0.4628], ["N", 0.1667, 0.1667, 0.4628], ["N", 0.3333, 0.5, 0.4628], ["N", 0.5, 0.8333, 0.4628], ["N", 0.5, 0.3333, 0.4628], ["N", 0.6667, 0.6667, 0.4628], ["N", 0.8333, 1.0, 0.4628], ["N", 0.6667, 0.1667, 0.4628], ["N", 0.8333, 0.5, 0.4628], ["N", 0.0, 0.8333, 0.4628], ["N", 1.0, 0.3333, 0.4628], ["Ga", 0.1667, 0.6667, 0.422], ["Ga", 0.3333, 1.0, 0.422], ["Ga", 0.1667, 0.1667, 0.422], ["Ga", 0.3333, 0.5, 0.422], ["Ga", 0.5, 0.8333, 0.422], ["Ga", 0.5, 0.3333, 0.422], ["Ga", 0.6667, 0.6667, 0.422], ["Ga", 0.8333, 1.0, 0.422], ["Ga", 0.6667, 0.1667, 0.422], ["Ga", 0.8333, 0.5, 0.422], ["Ga", 0.0, 0.8333, 0.422], ["Ga", 1.0, 0.3333, 0.422], ["N", 0.0, 0.5, 0.4087], ["N", 0.1667, 0.8333, 0.4087], ["N", 0.0, 0.0, 0.4087], ["N", 0.1667, 0.3333, 0.4087], ["N", 0.3333, 0.6667, 0.4087], ["N", 0.3333, 0.1667, 0.4087], ["N", 0.5, 0.5, 0.4087], ["N", 0.6667, 0.8333, 0.4087], ["N", 0.5, 0.0, 0.4087], ["N", 0.6667, 0.3333, 0.4087], ["N", 0.8333, 0.6667, 0.4087], ["N", 0.8333, 0.1667, 0.4087], ["Ga", 0.0, 0.5, 0.3679], ["Ga", 0.1667, 0.8333, 0.3679], ["Ga", 0.0, 0.0, 0.3679], ["Ga", 0.1667, 0.3333, 0.3679], ["Ga", 0.3333, 0.6667, 0.3679], ["Ga", 0.3333, 0.1667, 0.3679], ["Ga", 0.5, 0.5, 0.3679], ["Ga", 0.6667, 0.8333, 0.3679], ["Ga", 0.5, 0.0, 0.3679], ["Ga", 0.6667, 0.3333, 0.3679], ["Ga", 0.8333, 0.6667, 0.3679], ["Ga", 0.8333, 0.1667, 0.3679], ["N", 0.1667, 0.6667, 0.3546], ["N", 0.3333, 1.0, 0.3546], ["N", 0.1667, 0.1667, 0.3546], ["N", 0.3333, 0.5, 0.3546], ["N", 0.5, 0.8333, 0.3546], ["N", 0.5, 0.3333, 0.3546], ["N", 0.6667, 0.6667, 0.3546], ["N", 0.8333, 1.0, 0.3546], ["N", 0.6667, 0.1667, 0.3546], ["N", 0.8333, 0.5, 0.3546], ["N", 0.0, 0.8333, 0.3546], ["N", 1.0, 0.3333, 0.3546], ["H", 0.3333, 1.0, 0.3334], ["H", 0.1667, 0.1667, 0.3334], ["H", 0.3333, 0.5, 0.3334], ["H", 0.5, 0.8333, 0.3334], ["H", 0.6667, 0.6667, 0.3334], ["H", 0.6667, 0.1667, 0.3334], ["H", 0.8333, 0.5, 0.3334], ["H", 0.0, 0.8333, 0.3334], ["H", 1.0, 0.3333, 0.3334], ["Ga", 0.9895, 0.4949, 0.9978], ["Ga", 0.1704, 0.8311, 0.0022], ["Ga", 0.0036, 0.988, 0.0024], ["Ga", 0.1473, 0.3158, 0.0005], ["Ga", 0.333, 0.6667, 0.0053], ["Ga", 0.3446, 0.1683, 0.9999], ["Ga", 0.5035, 0.5031, 0.9987], ["Ga", 0.6627, 0.8363, 0.9967], ["Ga", 0.5006, 0.0178, 0.9995], ["Ga", 0.6427, 0.3179, 0.9978], ["Ga", 0.8311, 0.6734, 0.0019], ["Ga", 0.8275, 0.155, 0.0], ["N", 0.1604, 0.6575, 0.0128], ["N", 0.3307, 0.9979, 0.0154], ["N", 0.1712, 0.1634, 0.0134], ["N", 0.325, 0.4925, 0.0101], ["N", 0.496, 0.8401, 0.0121], ["N", 0.4968, 0.3413, 0.0152], ["N", 0.662, 0.6701, 0.0139], ["N", 0.8364, 0.9925, 0.0132], ["N", 0.6697, 0.1717, 0.0145], ["N", 0.8211, 0.4956, 0.0099], ["N", 0.0063, 0.8278, 0.0164], ["N", 0.9902, 0.3312, 0.0132], ["Ga", 0.1644, 0.6653, 0.0544], ["Ga", 0.3337, 0.0003, 0.0549], ["Ga", 0.1684, 0.1662, 0.0541], ["Ga", 0.3331, 0.4974, 0.0537], ["Ga", 0.5019, 0.8366, 0.0537], ["Ga", 0.5003, 0.3345, 0.0545], ["Ga", 0.6656, 0.6672, 0.0538], ["Ga", 0.8332, 0.9985, 0.0538], ["Ga", 0.6671, 0.1679, 0.0543], ["Ga", 0.8305, 0.4984, 0.0526], ["Ga", 0.001, 0.833, 0.0557], ["Ga", 0.998, 0.3332, 0.0538], ["N", 0.0, 0.5, 0.0674], ["N", 0.1667, 0.8333, 0.0674], ["N", 0.0, 0.0, 0.0674], ["N", 0.1667, 0.3333, 0.0674], ["N", 0.3333, 0.6667, 0.0674], ["N", 0.3333, 0.1667, 0.0674], ["N", 0.5, 0.5, 0.0674], ["N", 0.6667, 0.8333, 0.0674], ["N", 0.5, 0.0, 0.0674], ["N", 0.6667, 0.3333, 0.0674], ["N", 0.8333, 0.6667, 0.0674], ["N", 0.8333, 0.1667, 0.0674], ["Ga", 0.0, 0.5, 0.1082], ["Ga", 0.1667, 0.8333, 0.1082], ["Ga", 0.0, 0.0, 0.1082], ["Ga", 0.1667, 0.3333, 0.1082], ["Ga", 0.3333, 0.6667, 0.1082], ["Ga", 0.3333, 0.1667, 0.1082], ["Ga", 0.5, 0.5, 0.1082], ["Ga", 0.6667, 0.8333, 0.1082], ["Ga", 0.5, 0.0, 0.1082], ["Ga", 0.6667, 0.3333, 0.1082], ["Ga", 0.8333, 0.6667, 0.1082], ["Ga", 0.8333, 0.1667, 0.1082], ["N", 0.1667, 0.6667, 0.1215], ["N", 0.3333, 1.0, 0.1215], ["N", 0.1667, 0.1667, 0.1215], ["N", 0.3333, 0.5, 0.1215], ["N", 0.5, 0.8333, 0.1215], ["N", 0.5, 0.3333, 0.1215], ["N", 0.6667, 0.6667, 0.1215], ["N", 0.8333, 1.0, 0.1215], ["N", 0.6667, 0.1667, 0.1215], ["N", 0.8333, 0.5, 0.1215], ["N", 0.0, 0.8333, 0.1215], ["N", 1.0, 0.3333, 0.1215], ["Ga", 0.1667, 0.6667, 0.1622], ["Ga", 0.3333, 1.0, 0.1622], ["Ga", 0.1667, 0.1667, 0.1622], ["Ga", 0.3333, 0.5, 0.1622], ["Ga", 0.5, 0.8333, 0.1622], ["Ga", 0.5, 0.3333, 0.1622], ["Ga", 0.6667, 0.6667, 0.1622], ["Ga", 0.8333, 1.0, 0.1622], ["Ga", 0.6667, 0.1667, 0.1622], ["Ga", 0.8333, 0.5, 0.1622], ["Ga", 0.0, 0.8333, 0.1622], ["Ga", 1.0, 0.3333, 0.1622], ["N", 0.0, 0.5, 0.1756], ["N", 0.1667, 0.8333, 0.1756], ["N", 0.0, 0.0, 0.1756], ["N", 0.1667, 0.3333, 0.1756], ["N", 0.3333, 0.6667, 0.1756], ["N", 0.3333, 0.1667, 0.1756], ["N", 0.5, 0.5, 0.1756], ["N", 0.6667, 0.8333, 0.1756], ["N", 0.5, 0.0, 0.1756], ["N", 0.6667, 0.3333, 0.1756], ["N", 0.8333, 0.6667, 0.1756], ["N", 0.8333, 0.1667, 0.1756], ["Ga", 0.0, 0.5, 0.2163], ["Ga", 0.1667, 0.8333, 0.2163], ["Ga", 0.0, 0.0, 0.2163], ["Ga", 0.1667, 0.3333, 0.2163], ["Ga", 0.3333, 0.6667, 0.2163], ["Ga", 0.3333, 0.1667, 0.2163], ["Ga", 0.5, 0.5, 0.2163], ["Ga", 0.6667, 0.8333, 0.2163], ["Ga", 0.5, 0.0, 0.2163], ["Ga", 0.6667, 0.3333, 0.2163], ["Ga", 0.8333, 0.6667, 0.2163], ["Ga", 0.8333, 0.1667, 0.2163], ["N", 0.1667, 0.6667, 0.2297], ["N", 0.3333, 1.0, 0.2297], ["N", 0.1667, 0.1667, 0.2297], ["N", 0.3333, 0.5, 0.2297], ["N", 0.5, 0.8333, 0.2297], ["N", 0.5, 0.3333, 0.2297], ["N", 0.6667, 0.6667, 0.2297], ["N", 0.8333, 1.0, 0.2297], ["N", 0.6667, 0.1667, 0.2297], ["N", 0.8333, 0.5, 0.2297], ["N", 0.0, 0.8333, 0.2297], ["N", 1.0, 0.3333, 0.2297], ["H", 0.3333, 1.0, 0.2509], ["H", 0.1667, 0.1667, 0.2509], ["H", 0.3333, 0.5, 0.2509], ["H", 0.5, 0.8333, 0.2509], ["H", 0.6667, 0.6667, 0.2509], ["H", 0.6667, 0.1667, 0.2509], ["H", 0.8333, 0.5, 0.2509], ["H", 0.0, 0.8333, 0.2509], ["H", 1.0, 0.3333, 0.2509], ["Si", 0.3438, 0.7532, 0.7492], ["Si", 0.153, 0.1541, 0.7462], ["Si", 0.0431, 0.1142, 0.9461], ["O", 0.9847, 0.3206, 0.8312], ["O", 0.4952, 0.1746, 0.7783], ["O", 0.9376, 0.9661, 0.6971], ["O", 0.636, 0.0803, 0.7295], ["O", 0.6668, 0.447, 0.8689], ["O", 0.4224, 0.8923, 0.7692], ["O", 0.8074, 0.4613, 0.9161], ["N", 0.9566, 0.3321, 0.9125], ["N", 0.5284, 0.656, 0.6114], ["O", 0.8724, 0.2496, 0.7509], ["Si", 0.1151, 0.3468, 0.9096], ["Si", 0.5621, 0.5182, 0.7437], ["Si", 0.6808, 0.3597, 0.8948], ["Si", 0.6482, 0.4649, 0.8357], ["O", 0.8992, 0.1455, 0.8703], ["O", 0.107, 0.6374, 0.6546], ["O", 0.0687, 0.9846, 0.8064], ["Si", 0.0417, 0.2519, 0.8537], ["O", 0.4721, 0.9708, 0.6819], ["Si", 0.6791, 0.8017, 0.7757], ["O", 0.5564, 0.7263, 0.7982], ["Si", 0.3441, 0.6141, 0.9088], ["O", 0.5244, 0.0365, 0.9339], ["O", 0.4943, 0.4171, 0.7705], ["O", 0.3604, 0.1559, 0.6228], ["Si", 0.4641, 0.5972, 0.8193], ["O", 0.4395, 0.8053, 0.7214], ["O", 0.3015, 0.0495, 0.9261], ["O", 0.5357, 0.5032, 0.9606], ["O", 0.5249, 0.5012, 0.8317], ["O", 0.3248, 0.2333, 0.8087], ["Si", 0.2277, 0.4574, 0.7748], ["Si", 0.8668, 0.2046, 0.6539], ["Si", 0.5639, 0.9665, 0.6564], ["O", 0.8471, 0.3382, 0.662], ["O", 0.6304, 0.3235, 0.8209], ["O", 0.989, 0.9897, 0.6214], ["O", 0.8265, 0.4419, 0.7801], ["Si", 0.0796, 0.9604, 0.643], ["N", 0.2958, 0.696, 0.889], ["O", 0.7011, 0.0296, 0.9718], ["O", 0.6991, 0.1454, 0.7889], ["O", 0.5162, 0.0305, 0.6284], ["Si", 0.6419, 0.5538, 0.6868], ["O", 0.0265, 0.8375, 0.9255], ["O", 0.7246, 0.0671, 0.664], ["O", 0.5449, 0.5744, 0.6644], ["O", 0.9227, 0.628, 0.6172], ["Si", 0.3319, 0.9582, 0.826], ["Si", 0.9202, 0.8119, 0.6945], ["O", 0.3223, 0.4875, 0.8025], ["N", 0.0772, 0.457, 0.7833], ["O", 0.7723, 0.5916, 0.8177], ["O", 0.8811, 0.1923, 0.6212], ["O", 0.7386, 0.5006, 0.6707], ["O", 0.1111, 0.472, 0.6143], ["O", 0.1445, 0.1944, 0.7143], ["O", 0.7486, 0.067, 0.9146], ["O", 0.0127, 0.0052, 0.7552], ["Si", 0.8813, 0.8198, 0.9384], ["O", 0.5012, 0.0569, 0.8265], ["O", 0.3056, 0.7391, 0.6173], ["O", 0.7125, 0.9493, 0.7621], ["O", 0.7228, 0.2481, 0.8816], ["O", 0.0013, 0.7728, 0.7183], ["O", 0.9928, 0.2083, 0.6723], ["Si", 0.4635, 0.1439, 0.9365], ["Si", 0.8889, 0.5905, 0.7976], ["O", 0.3, 0.8159, 0.8396], ["O", 0.1894, 0.3046, 0.7623], ["O", 0.9008, 0.9768, 0.9365], ["Si", 0.3933, 0.2523, 0.7782], ["O", 0.2319, 0.4818, 0.9267], ["Si", 0.9768, 0.8924, 0.7807], ["O", 0.2022, 0.8457, 0.9646], ["O", 0.9891, 0.503, 0.9593], ["N", 0.6529, 0.3239, 0.6224], ["N", 0.4827, 0.1794, 0.972], ["O", 0.1941, 0.7468, 0.7457], ["O", 0.8204, 0.8379, 0.7914], ["O", 0.3771, 0.0076, 0.7293], ["O", 0.9676, 0.5242, 0.737], ["O", 0.1494, 0.8721, 0.6252], ["O", 0.2743, 0.9515, 0.7943], ["Si", 0.3096, 0.6909, 0.8548], ["N", 0.5527, 0.4533, 0.7139], ["O", 0.4447, 0.6767, 0.8456], ["Si", 0.7141, 0.3596, 0.6559], ["Si", 0.5948, 0.1807, 0.8054], ["N", 0.9885, 0.8103, 0.6631], ["Si", 0.1916, 0.1042, 0.8247], ["Si", 0.4866, 0.9694, 0.7151], ["O", 0.5439, 0.8147, 0.6531], ["Si", 0.0569, 0.1198, 0.6865], ["N", 0.9698, 0.7297, 0.7741], ["Si", 0.6839, 0.0908, 0.9427], ["Si", 0.8887, 0.4021, 0.9355], ["Si", 0.5056, 0.1808, 0.635], ["Si", 0.0302, 0.7164, 0.6416], ["O", 0.7374, 0.6982, 0.9259], ["O", 0.586, 0.7599, 0.9627], ["O", 0.3144, 0.5648, 0.6522], ["O", 0.1527, 0.3605, 0.8766], ["Si", 0.5886, 0.6449, 0.9426], ["O", 0.1536, 0.0925, 0.6642], ["O", 0.128, 0.0429, 0.9618], ["O", 0.0262, 0.2089, 0.9696], ["O", 0.3203, 0.5967, 0.7553], ["O", 0.7619, 0.2603, 0.9508], ["O", 0.6402, 0.6791, 0.7523], ["Si", 0.2083, 0.6005, 0.6357], ["Si", 0.4842, 0.6511, 0.6452], ["Si", 0.827, 0.1956, 0.8932], ["O", 0.9881, 0.5747, 0.8206], ["O", 0.1885, 0.555, 0.839], ["Si", 0.0601, 0.4789, 0.8185], ["O", 0.5597, 0.2271, 0.6671], ["N", 0.2837, 0.129, 0.7566], ["Si", 0.1684, 0.9343, 0.9433], ["O", 0.4918, 0.6332, 0.9157], ["O", 0.8732, 0.7925, 0.9716], ["O", 0.1256, 0.2119, 0.9201], ["O", 0.5408, 0.2727, 0.914], ["O", 0.1166, 0.1722, 0.8419], ["Si", 0.7263, 0.1014, 0.7575], ["Si", 0.0293, 0.6916, 0.7429], ["Si", 0.3542, 0.0077, 0.7633], ["O", 0.7565, 0.7085, 0.6977], ["O", 0.2587, 0.0312, 0.8437], ["Si", 0.9337, 0.4097, 0.7617]]}, "structure_after_r2scan": {"lattice_angstrom": [[9.567, 5.524, 0.0], [-9.567, 5.524, 0.0], [0.0, 0.0, 48.023]], "sites_fractional": [["Ga", 0.0081, 0.4983, 0.5837], ["Ga", 0.1721, 0.8383, 0.5844], ["Ga", 0.9968, 0.0002, 0.5839], ["Ga", 0.1616, 0.3451, 0.5823], ["Ga", 0.3371, 0.6748, 0.583], ["Ga", 0.3382, 0.1734, 0.5849], ["Ga", 0.5097, 0.5176, 0.5855], ["Ga", 0.6549, 0.8077, 0.5863], ["Ga", 0.5031, 0.9997, 0.5841], ["Ga", 0.6719, 0.3392, 0.5844], ["Ga", 0.8506, 0.6637, 0.5832], ["Ga", 0.833, 0.1642, 0.5845], ["N", 0.1653, 0.671, 0.5695], ["N", 0.3382, 0.004, 0.5717], ["N", 0.1683, 0.174, 0.5731], ["N", 0.3331, 0.5039, 0.5707], ["N", 0.5059, 0.8381, 0.5707], ["N", 0.502, 0.3426, 0.572], ["N", 0.6856, 0.6652, 0.5692], ["N", 0.8238, 0.9901, 0.5728], ["N", 0.6664, 0.1663, 0.5715], ["N", 0.8397, 0.4944, 0.5698], ["N", 0.0074, 0.839, 0.5706], ["N", 0.9934, 0.3272, 0.5685], ["Ga", 0.1657, 0.6672, 0.5298], ["Ga", 0.3338, 0.9999, 0.5305], ["Ga", 0.1672, 0.1679, 0.5309], ["Ga", 0.3337, 0.5004, 0.5301], ["Ga", 0.5015, 0.8346, 0.5301], ["Ga", 0.5007, 0.3357, 0.5311], ["Ga", 0.6695, 0.6668, 0.5298], ["Ga", 0.8308, 0.9977, 0.5314], ["Ga", 0.667, 0.1667, 0.5306], ["Ga", 0.834, 0.4991, 0.5298], ["Ga", 0.0005, 0.8334, 0.5302], ["Ga", 0.9987, 0.3327, 0.5291], ["N", 0.0, 0.5, 0.5168], ["N", 0.1667, 0.8333, 0.5168], ["N", 0.0, 0.0, 0.5168], ["N", 0.1667, 0.3333, 0.5168], ["N", 0.3333, 0.6667, 0.5168], ["N", 0.3333, 0.1667, 0.5168], ["N", 0.5, 0.5, 0.5168], ["N", 0.6667, 0.8333, 0.5168], ["N", 0.5, 0.0, 0.5168], ["N", 0.6667, 0.3333, 0.5168], ["N", 0.8333, 0.6667, 0.5168], ["N", 0.8333, 0.1667, 0.5168], ["Ga", 0.0, 0.5, 0.4761], ["Ga", 0.1667, 0.8333, 0.4761], ["Ga", 0.0, 0.0, 0.4761], ["Ga", 0.1667, 0.3333, 0.4761], ["Ga", 0.3333, 0.6667, 0.4761], ["Ga", 0.3333, 0.1667, 0.4761], ["Ga", 0.5, 0.5, 0.4761], ["Ga", 0.6667, 0.8333, 0.4761], ["Ga", 0.5, 0.0, 0.4761], ["Ga", 0.6667, 0.3333, 0.4761], ["Ga", 0.8333, 0.6667, 0.4761], ["Ga", 0.8333, 0.1667, 0.4761], ["N", 0.1667, 0.6667, 0.4628], ["N", 0.3333, 1.0, 0.4628], ["N", 0.1667, 0.1667, 0.4628], ["N", 0.3333, 0.5, 0.4628], ["N", 0.5, 0.8333, 0.4628], ["N", 0.5, 0.3333, 0.4628], ["N", 0.6667, 0.6667, 0.4628], ["N", 0.8333, 1.0, 0.4628], ["N", 0.6667, 0.1667, 0.4628], ["N", 0.8333, 0.5, 0.4628], ["N", 0.0, 0.8333, 0.4628], ["N", 1.0, 0.3333, 0.4628], ["Ga", 0.1667, 0.6667, 0.422], ["Ga", 0.3333, 1.0, 0.422], ["Ga", 0.1667, 0.1667, 0.422], ["Ga", 0.3333, 0.5, 0.422], ["Ga", 0.5, 0.8333, 0.422], ["Ga", 0.5, 0.3333, 0.422], ["Ga", 0.6667, 0.6667, 0.422], ["Ga", 0.8333, 1.0, 0.422], ["Ga", 0.6667, 0.1667, 0.422], ["Ga", 0.8333, 0.5, 0.422], ["Ga", 0.0, 0.8333, 0.422], ["Ga", 1.0, 0.3333, 0.422], ["N", 0.0, 0.5, 0.4087], ["N", 0.1667, 0.8333, 0.4087], ["N", 0.0, 0.0, 0.4087], ["N", 0.1667, 0.3333, 0.4087], ["N", 0.3333, 0.6667, 0.4087], ["N", 0.3333, 0.1667, 0.4087], ["N", 0.5, 0.5, 0.4087], ["N", 0.6667, 0.8333, 0.4087], ["N", 0.5, 0.0, 0.4087], ["N", 0.6667, 0.3333, 0.4087], ["N", 0.8333, 0.6667, 0.4087], ["N", 0.8333, 0.1667, 0.4087], ["Ga", 0.0, 0.5, 0.3679], ["Ga", 0.1667, 0.8333, 0.3679], ["Ga", 0.0, 0.0, 0.3679], ["Ga", 0.1667, 0.3333, 0.3679], ["Ga", 0.3333, 0.6667, 0.3679], ["Ga", 0.3333, 0.1667, 0.3679], ["Ga", 0.5, 0.5, 0.3679], ["Ga", 0.6667, 0.8333, 0.3679], ["Ga", 0.5, 0.0, 0.3679], ["Ga", 0.6667, 0.3333, 0.3679], ["Ga", 0.8333, 0.6667, 0.3679], ["Ga", 0.8333, 0.1667, 0.3679], ["N", 0.1667, 0.6667, 0.3546], ["N", 0.3333, 1.0, 0.3546], ["N", 0.1667, 0.1667, 0.3546], ["N", 0.3333, 0.5, 0.3546], ["N", 0.5, 0.8333, 0.3546], ["N", 0.5, 0.3333, 0.3546], ["N", 0.6667, 0.6667, 0.3546], ["N", 0.8333, 1.0, 0.3546], ["N", 0.6667, 0.1667, 0.3546], ["N", 0.8333, 0.5, 0.3546], ["N", 0.0, 0.8333, 0.3546], ["N", 1.0, 0.3333, 0.3546], ["H", 0.3333, 1.0, 0.3334], ["H", 0.1667, 0.1667, 0.3334], ["H", 0.3333, 0.5, 0.3334], ["H", 0.5, 0.8333, 0.3334], ["H", 0.6667, 0.6667, 0.3334], ["H", 0.6667, 0.1667, 0.3334], ["H", 0.8333, 0.5, 0.3334], ["H", 0.0, 0.8333, 0.3334], ["H", 1.0, 0.3333, 0.3334], ["Ga", 0.9883, 0.4966, 0.9982], ["Ga", 0.1723, 0.8345, 0.0015], ["Ga", 0.0028, 0.9892, 0.0017], ["Ga", 0.1446, 0.3162, 0.001], ["Ga", 0.3317, 0.6654, 0.0053], ["Ga", 0.3462, 0.1706, 0.9995], ["Ga", 0.5022, 0.5009, 0.9987], ["Ga", 0.6606, 0.8307, 0.9973], ["Ga", 0.5103, 0.0117, 0.0006], ["Ga", 0.6388, 0.3169, 0.9966], ["Ga", 0.8315, 0.6735, 0.0016], ["Ga", 0.8282, 0.1572, 0.9989], ["N", 0.161, 0.6603, 0.0126], ["N", 0.3374, 0.9995, 0.0144], ["N", 0.1703, 0.164, 0.0131], ["N", 0.3239, 0.4918, 0.0103], ["N", 0.4967, 0.8349, 0.0133], ["N", 0.4968, 0.3415, 0.0157], ["N", 0.6617, 0.668, 0.0141], ["N", 0.8338, 0.9924, 0.0124], ["N", 0.6711, 0.1752, 0.0145], ["N", 0.8198, 0.4961, 0.0101], ["N", 0.007, 0.8299, 0.0158], ["N", 0.9899, 0.3337, 0.0136], ["Ga", 0.1641, 0.6657, 0.0542], ["Ga", 0.3343, 0.0006, 0.0543], ["Ga", 0.1685, 0.1662, 0.0539], ["Ga", 0.333, 0.4971, 0.0537], ["Ga", 0.5016, 0.8356, 0.0543], ["Ga", 0.5005, 0.3346, 0.0546], ["Ga", 0.6656, 0.6668, 0.0539], ["Ga", 0.8329, 0.9987, 0.0534], ["Ga", 0.6676, 0.1689, 0.0542], ["Ga", 0.8294, 0.4981, 0.0524], ["Ga", 0.0009, 0.8332, 0.0553], ["Ga", 0.9975, 0.3334, 0.054], ["N", 0.0, 0.5, 0.0674], ["N", 0.1667, 0.8333, 0.0674], ["N", 0.0, 0.0, 0.0674], ["N", 0.1667, 0.3333, 0.0674], ["N", 0.3333, 0.6667, 0.0674], ["N", 0.3333, 0.1667, 0.0674], ["N", 0.5, 0.5, 0.0674], ["N", 0.6667, 0.8333, 0.0674], ["N", 0.5, 0.0, 0.0674], ["N", 0.6667, 0.3333, 0.0674], ["N", 0.8333, 0.6667, 0.0674], ["N", 0.8333, 0.1667, 0.0674], ["Ga", 0.0, 0.5, 0.1082], ["Ga", 0.1667, 0.8333, 0.1082], ["Ga", 0.0, 0.0, 0.1082], ["Ga", 0.1667, 0.3333, 0.1082], ["Ga", 0.3333, 0.6667, 0.1082], ["Ga", 0.3333, 0.1667, 0.1082], ["Ga", 0.5, 0.5, 0.1082], ["Ga", 0.6667, 0.8333, 0.1082], ["Ga", 0.5, 0.0, 0.1082], ["Ga", 0.6667, 0.3333, 0.1082], ["Ga", 0.8333, 0.6667, 0.1082], ["Ga", 0.8333, 0.1667, 0.1082], ["N", 0.1667, 0.6667, 0.1215], ["N", 0.3333, 1.0, 0.1215], ["N", 0.1667, 0.1667, 0.1215], ["N", 0.3333, 0.5, 0.1215], ["N", 0.5, 0.8333, 0.1215], ["N", 0.5, 0.3333, 0.1215], ["N", 0.6667, 0.6667, 0.1215], ["N", 0.8333, 1.0, 0.1215], ["N", 0.6667, 0.1667, 0.1215], ["N", 0.8333, 0.5, 0.1215], ["N", 0.0, 0.8333, 0.1215], ["N", 1.0, 0.3333, 0.1215], ["Ga", 0.1667, 0.6667, 0.1622], ["Ga", 0.3333, 1.0, 0.1622], ["Ga", 0.1667, 0.1667, 0.1622], ["Ga", 0.3333, 0.5, 0.1622], ["Ga", 0.5, 0.8333, 0.1622], ["Ga", 0.5, 0.3333, 0.1622], ["Ga", 0.6667, 0.6667, 0.1622], ["Ga", 0.8333, 1.0, 0.1622], ["Ga", 0.6667, 0.1667, 0.1622], ["Ga", 0.8333, 0.5, 0.1622], ["Ga", 0.0, 0.8333, 0.1622], ["Ga", 1.0, 0.3333, 0.1622], ["N", 0.0, 0.5, 0.1756], ["N", 0.1667, 0.8333, 0.1756], ["N", 0.0, 0.0, 0.1756], ["N", 0.1667, 0.3333, 0.1756], ["N", 0.3333, 0.6667, 0.1756], ["N", 0.3333, 0.1667, 0.1756], ["N", 0.5, 0.5, 0.1756], ["N", 0.6667, 0.8333, 0.1756], ["N", 0.5, 0.0, 0.1756], ["N", 0.6667, 0.3333, 0.1756], ["N", 0.8333, 0.6667, 0.1756], ["N", 0.8333, 0.1667, 0.1756], ["Ga", 0.0, 0.5, 0.2163], ["Ga", 0.1667, 0.8333, 0.2163], ["Ga", 0.0, 0.0, 0.2163], ["Ga", 0.1667, 0.3333, 0.2163], ["Ga", 0.3333, 0.6667, 0.2163], ["Ga", 0.3333, 0.1667, 0.2163], ["Ga", 0.5, 0.5, 0.2163], ["Ga", 0.6667, 0.8333, 0.2163], ["Ga", 0.5, 0.0, 0.2163], ["Ga", 0.6667, 0.3333, 0.2163], ["Ga", 0.8333, 0.6667, 0.2163], ["Ga", 0.8333, 0.1667, 0.2163], ["N", 0.1667, 0.6667, 0.2297], ["N", 0.3333, 1.0, 0.2297], ["N", 0.1667, 0.1667, 0.2297], ["N", 0.3333, 0.5, 0.2297], ["N", 0.5, 0.8333, 0.2297], ["N", 0.5, 0.3333, 0.2297], ["N", 0.6667, 0.6667, 0.2297], ["N", 0.8333, 1.0, 0.2297], ["N", 0.6667, 0.1667, 0.2297], ["N", 0.8333, 0.5, 0.2297], ["N", 0.0, 0.8333, 0.2297], ["N", 1.0, 0.3333, 0.2297], ["H", 0.3333, 1.0, 0.2509], ["H", 0.1667, 0.1667, 0.2509], ["H", 0.3333, 0.5, 0.2509], ["H", 0.5, 0.8333, 0.2509], ["H", 0.6667, 0.6667, 0.2509], ["H", 0.6667, 0.1667, 0.2509], ["H", 0.8333, 0.5, 0.2509], ["H", 0.0, 0.8333, 0.2509], ["H", 1.0, 0.3333, 0.2509], ["Si", 0.3404, 0.7638, 0.7505], ["Si", 0.1511, 0.1646, 0.7465], ["Si", 0.0252, 0.1131, 0.9465], ["O", 0.9762, 0.332, 0.8335], ["O", 0.4918, 0.1853, 0.7789], ["O", 0.94, 0.9704, 0.6964], ["O", 0.6344, 0.0908, 0.7305], ["O", 0.6673, 0.4593, 0.8693], ["O", 0.4193, 0.9041, 0.7702], ["O", 0.8, 0.4662, 0.9171], ["N", 0.948, 0.3355, 0.9136], ["N", 0.5398, 0.6565, 0.6128], ["O", 0.8696, 0.2588, 0.7523], ["Si", 0.1075, 0.3529, 0.9109], ["Si", 0.5678, 0.5287, 0.7444], ["Si", 0.676, 0.3682, 0.8949], ["Si", 0.645, 0.4765, 0.8362], ["O", 0.8936, 0.1506, 0.8716], ["O", 0.1087, 0.6362, 0.6541], ["O", 0.064, 0.9965, 0.8068], ["Si", 0.0353, 0.2606, 0.8549], ["O", 0.4758, 0.9763, 0.6827], ["Si", 0.6769, 0.811, 0.7761], ["O", 0.5527, 0.7331, 0.7981], ["Si", 0.337, 0.6207, 0.9093], ["O", 0.5119, 0.0485, 0.9322], ["O", 0.4936, 0.4294, 0.7712], ["O", 0.3608, 0.1541, 0.6228], ["Si", 0.4608, 0.6082, 0.8199], ["O", 0.4378, 0.8147, 0.7229], ["O", 0.2892, 0.0624, 0.9261], ["O", 0.5313, 0.5052, 0.9606], ["O", 0.5219, 0.5133, 0.8328], ["O", 0.3211, 0.2441, 0.8089], ["Si", 0.2243, 0.467, 0.7759], ["Si", 0.8656, 0.2029, 0.6536], ["Si", 0.5627, 0.9641, 0.6571], ["O", 0.8437, 0.3343, 0.6625], ["O", 0.6252, 0.334, 0.8216], ["O", 0.9975, 0.9949, 0.6216], ["O", 0.8242, 0.4516, 0.7815], ["Si", 0.0867, 0.9642, 0.6434], ["N", 0.2969, 0.7095, 0.8895], ["O", 0.6703, 0.0277, 0.9724], ["O", 0.6938, 0.1545, 0.79], ["O", 0.5155, 0.0287, 0.6292], ["Si", 0.6438, 0.5549, 0.687], ["O", 0.019, 0.8431, 0.9247], ["O", 0.7257, 0.0618, 0.6633], ["O", 0.5364, 0.5658, 0.6658], ["O", 0.9269, 0.6312, 0.617], ["Si", 0.3244, 0.9677, 0.8263], ["Si", 0.9207, 0.8157, 0.6941], ["O", 0.3187, 0.4964, 0.8036], ["N", 0.0734, 0.4644, 0.785], ["O", 0.7688, 0.6021, 0.8182], ["O", 0.8811, 0.195, 0.6208], ["O", 0.7396, 0.5018, 0.6704], ["O", 0.1124, 0.4697, 0.6137], ["O", 0.1425, 0.2019, 0.7143], ["O", 0.7386, 0.073, 0.9159], ["O", 0.0114, 0.0144, 0.7554], ["Si", 0.8721, 0.8194, 0.938], ["O", 0.4935, 0.0672, 0.8271], ["O", 0.3069, 0.7355, 0.6169], ["O", 0.709, 0.959, 0.763], ["O", 0.7175, 0.255, 0.8823], ["O", 0.9952, 0.7763, 0.719], ["O", 0.9953, 0.21, 0.6712], ["Si", 0.453, 0.1575, 0.9357], ["Si", 0.8871, 0.6011, 0.7987], ["O", 0.2915, 0.8243, 0.8397], ["O", 0.1877, 0.3162, 0.7623], ["O", 0.8864, 0.9747, 0.9362], ["Si", 0.391, 0.2643, 0.7785], ["O", 0.2229, 0.4906, 0.9276], ["Si", 0.9744, 0.9022, 0.7811], ["O", 0.1957, 0.8527, 0.9638], ["O", 0.9838, 0.5061, 0.9599], ["N", 0.6534, 0.3219, 0.6226], ["N", 0.4777, 0.1983, 0.9703], ["O", 0.1913, 0.7572, 0.7464], ["O", 0.8177, 0.847, 0.7917], ["O", 0.3756, 0.0172, 0.7297], ["O", 0.9653, 0.5316, 0.7383], ["O", 0.1533, 0.8734, 0.6252], ["O", 0.2688, 0.9621, 0.7945], ["Si", 0.307, 0.7035, 0.8553], ["N", 0.5654, 0.4599, 0.7154], ["O", 0.4429, 0.6925, 0.8454], ["Si", 0.7129, 0.3589, 0.6562], ["Si", 0.5895, 0.1908, 0.8062], ["N", 0.9955, 0.814, 0.6633], ["Si", 0.1871, 0.1161, 0.825], ["Si", 0.486, 0.9785, 0.716], ["O", 0.5367, 0.8098, 0.6543], ["Si", 0.0599, 0.124, 0.6863], ["N", 0.9669, 0.7386, 0.7748], ["Si", 0.6667, 0.096, 0.9429], ["Si", 0.8809, 0.4063, 0.9363], ["Si", 0.5059, 0.1796, 0.6353], ["Si", 0.0341, 0.7185, 0.6416], ["O", 0.7288, 0.6978, 0.9252], ["O", 0.5832, 0.7623, 0.9628], ["O", 0.313, 0.5593, 0.6517], ["O", 0.1467, 0.3659, 0.8782], ["Si", 0.5819, 0.6457, 0.9425], ["O", 0.1595, 0.0961, 0.6648], ["O", 0.1115, 0.0426, 0.9622], ["O", 0.0031, 0.2021, 0.9707], ["O", 0.3156, 0.6073, 0.7567], ["O", 0.7537, 0.2652, 0.952], ["O", 0.6416, 0.6908, 0.7522], ["Si", 0.209, 0.5976, 0.6354], ["Si", 0.4842, 0.6478, 0.6459], ["Si", 0.8192, 0.1999, 0.894], ["O", 0.9854, 0.5857, 0.8219], ["O", 0.1859, 0.5637, 0.8404], ["Si", 0.0564, 0.489, 0.8201], ["O", 0.5578, 0.2284, 0.6674], ["N", 0.2835, 0.1421, 0.7566], ["Si", 0.1593, 0.9407, 0.9428], ["O", 0.4816, 0.6321, 0.9162], ["O", 0.8659, 0.7886, 0.9709], ["O", 0.1161, 0.2181, 0.9221], ["O", 0.5312, 0.283, 0.9125], ["O", 0.112, 0.1857, 0.8416], ["Si", 0.7233, 0.1113, 0.7587], ["Si", 0.0262, 0.699, 0.7439], ["Si", 0.3529, 0.02, 0.7638], ["O", 0.7562, 0.7147, 0.6953], ["O", 0.2517, 0.041, 0.8441], ["Si", 0.931, 0.4185, 0.7633]]}, "definitions": "The barrier for holes is the channel's valence edge less the insulator's, and that for electrons is the insulator's conduction edge less the channel's. By our own rule, the glass's valence edge passes over one filled level for every 20 anions, which in oxides usually puts it 0.2 to 0.7 eV under the highest, and with nitrogen can put it further. Its conduction edge passes over up to as many empty levels that are spread over fewer than ten atoms.", "run_times": ["r²SCAN and HSE06 on the channel's crystal (4 atoms): 11 s on 16 vCPUs (Intel Xeon).", "melt, quench and vibrations of the glass with PET-MAD, 6 runs (119 atoms): 1,652 to 2,579 s each on 4 vCPUs (AMD EPYC).", "r²SCAN relaxation of the glass in the DFT code, 6 runs (119 atoms): 101 to 241 s each on 16 vCPUs (AMD EPYC, Intel Xeon).", "levels of the glass in the DFT code, once with HSE06 and twice with dielectric-dependent PBE0, 6 runs (119 atoms): 208 to 285 s each on 16 vCPUs (AMD EPYC).", "melt and quench of the insulator on the channel with PET-MAD, 10 runs (301 atoms): 789 to 1,526 s each on 16 vCPUs (AMD EPYC, Intel Xeon).", "r²SCAN relaxation of the stack in the DFT code, 10 runs (391 atoms): 359 to 948 s each on 16 vCPUs (AMD EPYC, Intel Xeon)."]}